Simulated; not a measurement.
{"material": "CaHfO₃/LaGa₀.₇₅In₀.₂₅O₃ on SrTiO₃(001)", "family": "junctions of perovskite oxides", "design": {"substrate": "SrTiO3", "face": "001", "first": "CaHfO3", "second": "LaGa0.75In0.25O3"}, "junction": "CaHfO₃/LaGa₀.₇₅In₀.₂₅O₃ on SrTiO₃(001)", "structure": "perovskite", "substrate": "SrTiO₃", "face": "(001)", "method": {"program": "dft", "version": "0.2.0 for most permittivities and relaxations of superlattices", "settings": "PAW at 520 eV. Each layer is relaxed in r²SCAN as a strained bulk crystal. Its band edges are those of a dielectric-dependent hybrid, which is PBE0 with its share of exact exchange set once to the inverse of the layer's electronic permittivity in r²SCAN. r²SCAN adds the shifts from a finer k-mesh and from spin–orbit coupling. The potentials at the atoms of an r²SCAN superlattice line up the two layers, whose middles are held while the interfaces relax, and the barriers are the mean of its two interfaces'."}, "check_against_measurements": {"summary": "The barrier for holes was compared with five measured junctions (Schafranek et al., 2011; Treske et al., 2015; Baniecki et al., 2017; Kim et al., 2019; Hoffmann et al., 2026), which are too few for a verdict. Two of the five are photoemission values that their authors think 0.3 and 0.4 eV too small, and two more junctions were left out since laboratories disagree. Its mean error was 0.58 eV in a value, more than the measured values' mean size of 0.34 eV, and 0.43 eV in a change between two junctions, which beats predicting no change (0.73 eV) only through one of the five. Two barriers calculated as 1.1 eV were measured as 0.16 and 0.30 eV, and one calculated as −0.54 eV as 0.15 eV. HSE06, which hadn't been chosen beforehand, did better on the same five, with 0.37 eV in a value and 0.16 eV in a change. The barrier for electrons did worse than predicting no change, with a mean error of 1.2 eV on six junctions, whose values were derived from valence offsets and gaps, or from tunnelling fits that their authors call underestimates (Kim et al., 2017 and 2019; Cho et al., 2021). Alloys and the gaps are unchecked.", "properties": {"barrier for holes": {"bar": "missed, with too few cases, an error in a change of 0.43 eV, against a bar of 0.35 and 0.73 for predicting no change, and an error in a value of 0.58 eV, against a bar of 0.17", "least_change_taken_as_resolved": "0.75 eV"}}, "failed": {"barrier for electrons": "an error in a change of 0.83 eV, against a bar of 0.13 and 0.27 for predicting no change"}}, "warnings": "An alloy is one small ordered cell, the interfaces are undoped, and the atoms don't vibrate. Whether a layer could be grown, or would relax its strain, separate or take another structure, is untested. Each bulk layer keeps a centre of inversion, so a ferroelectric is calculated unpolarised. The superlattice's free planes can polarise. In five junctions with a titanate, barring their moves in the plane changed the r²SCAN line-up by up to 0.05 eV. Relaxed in the DFT code's r²SCAN, eleven alloys' lattice constants lay from 0.1% below to 0.8% above the interpolated ones, so an alloy's strains can be out by that much. Two B cations in equal amounts are in rock-salt order, whose gap may be far from a random alloy's. The layers share an AO plane at one interface and a BO₂ plane at the other, and the barriers are the mean of the two. Those planes leave no charge even where the cations' valences differ, so any electron gas is left out.", "definitions": "The barrier for electrons is the second layer's conduction edge less the first's, and that for holes is the first's valence edge less the second's. Of the four methods, the last is the result, and the only one that the check against measurements speaks of. The substrate only sets the lattice in the plane. Strain is positive under tension, against a lattice that in an alloy is interpolated linearly between calculated ones.", "barriers_from_the_first_layer_into_the_second_eV": {"r²SCAN": {"electrons": -0.448, "holes": -0.236}, "HSE06": {"electrons": -0.596, "holes": -0.286}, "dielectric-dependent hybrid": {"electrons": -0.723, "holes": -0.434}, "that hybrid with spin–orbit coupling": {"electrons": -0.695, "holes": -0.413}}, "calculated_alignment": "straddling (type I)", "layers": [{"material": "CaHfO₃", "is_an_ordered_model_of_an_alloy": false, "strains_along_the_cell_vectors_in_the_plane_percent": [-2.07, -2.07], "principal_strains_in_the_plane_percent": [-2.07, -2.07], "strain_along_the_growth_percent": 1.29, "mean_bonds_A": {"Hf–O": 2.067}, "mean_B_O_B_angles_degrees": {"in the plane": 144.8, "across the plane": 147.7}, "electronic_permittivity_r2scan": 4.1, "share_of_exact_exchange": 0.244, "orbitals_of_the_edges_r2scan": {"valence": {"O 2p": 0.979, "Hf 5p": 0.008, "Hf 4f": 0.01}, "conduction": {"O 2p": 0.039, "Hf 5d": 0.961}}, "gap_eV": {"r²SCAN": 4.928, "HSE06": 6.066, "dielectric-dependent hybrid": 6.76, "that hybrid with spin–orbit coupling": 6.712}, "structure_before_relaxing_A": {"symbols": ["O", "O", "O", "O", "O", "O", "O", "O", "O", "O", "O", "O", "Hf", "Hf", "Hf", "Hf", "Ca", "Ca", "Ca", "Ca"], "cell": [[5.524, 0.0, 0.0], [0.0, 5.524, 0.0], [0.0, 0.0, 8.077948]], "positions": [[1.2429, 1.5191, -0.201963], [4.0049, 1.2429, 0.201963], [1.5191, 4.2811, -0.201963], [4.2811, 4.0049, 0.201963], [0.27618, 0.0, 2.019487], [2.48582, 2.762, 2.019487], [1.2429, 1.5191, 4.240937], [4.0049, 1.2429, 3.837011], [1.5191, 4.2811, 4.240937], [4.2811, 4.0049, 3.837011], [-0.27618, 0.0, 6.058461], [3.03818, 2.762, 6.058461], [0.0, 0.0, 0.0], [2.762, 2.762, 0.0], [0.0, 0.0, 4.038974], [2.762, 2.762, 4.038974], [2.762, 0.0, 2.019487], [0.0, 2.762, 2.019487], [2.762, 0.0, 6.058461], [0.0, 2.762, 6.058461]]}, "structure_after_relaxing_A": {"symbols": ["O", "O", "O", "O", "O", "O", "O", "O", "O", "O", "O", "O", "Hf", "Hf", "Hf", "Hf", "Ca", "Ca", "Ca", "Ca"], "cell": [[5.524, 0.0, 0.0], [0.0, 5.524, 0.0], [0.0, 0.0, 8.079605]], "positions": [[1.069618, 1.689162, 7.64146], [3.831618, 1.072838, 0.438145], [1.692382, 4.451162, 7.64146], [4.454382, 3.834838, 0.438145], [0.550445, 0.196081, 2.019901], [2.211555, 2.958081, 2.019901], [1.069618, 1.689162, 4.477948], [3.831618, 1.072838, 3.601658], [1.692382, 4.451162, 4.477948], [4.454382, 3.834838, 3.601658], [4.973555, -0.196081, 6.059704], [3.312445, 2.565919, 6.059704], [-0.0, -0.0, -0.0], [2.762, 2.762, -0.0], [0.0, -0.0, 4.039803], [2.762, 2.762, 4.039803], [2.818303, -0.25566, 2.019901], [-0.056303, 2.50634, 2.019901], [2.705697, 0.25566, 6.059704], [0.056303, 3.01766, 6.059704]]}}, {"material": "LaGa₀.₇₅In₀.₂₅O₃", "is_an_ordered_model_of_an_alloy": true, "strains_along_the_cell_vectors_in_the_plane_percent": [-1.2, -1.2], "principal_strains_in_the_plane_percent": [-1.2, -1.2], "strain_along_the_growth_percent": 1.61, "mean_bonds_A": {"In–O": 2.12, "Ga–O": 1.989}, "mean_B_O_B_angles_degrees": {"in the plane": 154.0, "across the plane": 155.8}, "electronic_permittivity_r2scan": 4.58, "share_of_exact_exchange": 0.218, "orbitals_of_the_edges_r2scan": {"valence": {"O 2p": 0.928, "In 4d": 0.033, "Ga 3d": 0.021, "La 5d": 0.008, "La 4f": 0.006}, "conduction": {"O 2s": 0.264, "O 2p": 0.126, "In 5s": 0.139, "Ga 4s": 0.306, "La 5s": 0.019, "La 6s": 0.124, "La 5d": 0.009, "La 4f": 0.012}}, "gap_eV": {"r²SCAN": 4.244, "HSE06": 5.184, "dielectric-dependent hybrid": 5.604, "that hybrid with spin–orbit coupling": 5.604}, "structure_before_relaxing_A": {"symbols": ["O", "O", "O", "O", "O", "O", "O", "O", "O", "O", "O", "O", "In", "Ga", "Ga", "Ga", "La", "La", "La", "La"], "cell": [[5.524, 0.0, 0.0], [0.0, 5.524, 0.0], [0.0, 0.0, 7.964403]], "positions": [[1.2429, 1.5191, -0.199107], [4.0049, 1.2429, 0.199107], [1.5191, 4.2811, -0.199107], [4.2811, 4.0049, 0.199107], [0.276205, 0.0, 1.991101], [2.485795, 2.762, 1.991101], [1.2429, 1.5191, 4.181308], [4.0049, 1.2429, 3.783095], [1.5191, 4.2811, 4.181308], [4.2811, 4.0049, 3.783095], [-0.276205, 0.0, 5.973302], [3.038205, 2.762, 5.973302], [0.0, 0.0, 0.0], [2.762, 2.762, 0.0], [0.0, 0.0, 3.982202], [2.762, 2.762, 3.982202], [2.762, 0.0, 1.991101], [0.0, 2.762, 1.991101], [2.762, 0.0, 5.973302], [0.0, 2.762, 5.973302]]}, "structure_after_relaxing_A": {"symbols": ["O", "O", "O", "O", "O", "O", "O", "O", "O", "O", "O", "O", "In", "Ga", "Ga", "Ga", "La", "La", "La", "La"], "cell": [[5.524, 0.0, 0.0], [0.0, 5.524, 0.0], [-0.037171, -0.021673, 8.034126]], "positions": [[1.150606, 1.680822, 7.677279], [3.806436, 1.168845, 0.345208], [1.680392, 4.333482, 7.688917], [4.336223, 3.821505, 0.356847], [0.404072, 0.064077, 2.109266], [2.318849, 2.839207, 2.04469], [1.217351, 1.523664, 4.341688], [3.974985, 1.224653, 3.694566], [1.511844, 4.277674, 4.33956], [4.269478, 3.978663, 3.692437], [5.082757, -0.08575, 5.92486], [3.167979, 2.66312, 5.989435], [0.0, -0.0, 0.0], [2.762, 2.762, 0.0], [-0.018586, -0.010837, 4.017063], [2.743414, 2.751163, 4.017063], [2.791763, -0.184689, 2.057832], [-0.054375, 2.600551, 2.07152], [2.695066, 0.163016, 5.976294], [0.017204, 2.901776, 5.962606]]}}], "superlattice": {"thicknesses_A": {"CaHfO₃": 22.2, "LaGa₀.₇₅In₀.₂₅O₃": 26.1}, "atoms_held": [1, 3, 6, 8, 11, 14, 17, 20, 23, 26, 29, 31, 34, 36, 39, 42, 45, 48, 51, 53, 56, 59, 63, 66, 70, 73, 76, 79, 82, 85, 89, 92, 95, 98, 102, 105, 108, 111, 115, 118], "structure_before_relaxing_A": {"symbols": ["O", "O", "O", "O", "O", "O", "O", "O", "O", "O", "O", "O", "O", "O", "O", "O", "O", "O", "O", "O", "O", "O", "O", "O", "O", "O", "O", "O", "O", "O", "O", "O", "O", "Hf", "Hf", "Hf", "Hf", "Hf", "Hf", "Hf", "Hf", "Hf", "Hf", "Hf", "Ca", "Ca", "Ca", "Ca", "Ca", "Ca", "Ca", "Ca", "Ca", "Ca", "Ca", "O", "O", "O", "O", "O", "O", "O", "O", "O", "O", "O", "O", "O", "O", "O", "O", "O", "O", "O", "O", "O", "O", "O", "O", "O", "O", "O", "O", "O", "O", "O", "O", "O", "O", "O", "O", "O", "O", "O", "In", "In", "In", "Ga", "Ga", "Ga", "Ga", "Ga", "Ga", "Ga", "Ga", "Ga", "Ga", "La", "La", "La", "La", "La", "La", "La", "La", "La", "La", "La", "La", "La"], "cell": [[5.524, 0.0, 0.0], [0.0, 5.524, 0.0], [-0.120806, -0.070437, 48.329823]], "positions": [[0.948812, 1.618725, 47.891678], [1.069618, 1.689162, 7.64146], [1.069618, 1.689162, 15.721065], [3.831618, 1.072838, 8.51775], [3.831618, 1.072838, 16.597355], [1.571576, 4.380725, 47.891678], [1.692382, 4.451162, 7.64146], [1.692382, 4.451162, 15.721065], [4.454382, 3.834838, 8.51775], [4.454382, 3.834838, 16.597355], [0.550445, 0.196081, 2.019901], [0.550445, 0.196081, 10.099506], [0.550445, 0.196081, 18.179111], [2.211555, 2.958081, 2.019901], [2.211555, 2.958081, 10.099506], [2.211555, 2.958081, 18.179111], [1.069618, 1.689162, 4.477948], [1.069618, 1.689162, 12.557553], [1.069618, 1.689162, 20.637158], [3.831618, 1.072838, 3.601658], [3.831618, 1.072838, 11.681263], [3.831618, 1.072838, 19.760868], [1.692382, 4.451162, 4.477948], [1.692382, 4.451162, 12.557553], [1.692382, 4.451162, 20.637158], [4.454382, 3.834838, 3.601658], [4.454382, 3.834838, 11.681263], [4.454382, 3.834838, 19.760868], [4.973555, 5.327919, 6.059704], [4.973555, 5.327919, 14.139309], [3.312445, 2.565919, 6.059704], [3.312445, 2.565919, 14.139309], [3.312445, 2.565919, 22.218914], [0.0, 0.0, -0.0], [0.0, 0.0, 8.079605], [0.0, 0.0, 16.15921], [2.762, 2.762, 8.079605], [2.762, 2.762, 16.15921], [0.0, 0.0, 4.039803], [0.0, 0.0, 12.119408], [0.0, 0.0, 20.199013], [2.762, 2.762, 4.039803], [2.762, 2.762, 12.119408], [2.762, 2.762, 20.199013], [2.818303, 5.26834, 2.019901], [2.818303, 5.26834, 10.099506], [2.818303, 5.26834, 18.179111], [5.467697, 2.50634, 2.019901], [5.467697, 2.50634, 10.099506], [5.467697, 2.50634, 18.179111], [2.705697, 0.25566, 6.059704], [2.705697, 0.25566, 14.139309], [0.056303, 3.01766, 6.059704], [0.056303, 3.01766, 14.139309], [0.056303, 3.01766, 22.218914], [1.178484, 1.697077, 23.870598], [1.141313, 1.675404, 31.904724], [1.104142, 1.653731, 39.93885], [3.797143, 1.163427, 24.572653], [3.759972, 1.141754, 32.606779], [3.722801, 1.120081, 40.640905], [3.806436, 1.168845, 0.345208], [1.70827, 4.349737, 23.882236], [1.671099, 4.328064, 31.916362], [1.633928, 4.306391, 39.950488], [4.32693, 3.816087, 24.584292], [4.289759, 3.794414, 32.618418], [4.252588, 3.772741, 40.652544], [4.336223, 3.821505, 0.356847], [0.394779, 0.058659, 26.336711], [0.357608, 0.036986, 34.370837], [0.320437, 0.015313, 42.404963], [2.309556, 2.833789, 26.272135], [2.272385, 2.812116, 34.306261], [2.235214, 2.790443, 42.340387], [1.208058, 1.518246, 28.569133], [1.170887, 1.496573, 36.603259], [1.133716, 1.4749, 44.637385], [3.965692, 1.219235, 27.922011], [3.928521, 1.197562, 35.956137], [3.89135, 1.175889, 43.990263], [1.502551, 4.272256, 28.567005], [1.46538, 4.250583, 36.601131], [1.428209, 4.22891, 44.635257], [4.260185, 3.973245, 27.919882], [4.223014, 3.951572, 35.954008], [4.185843, 3.929899, 43.988134], [5.110635, 5.454505, 22.118179], [5.073464, 5.432832, 30.152305], [5.036293, 5.411159, 38.186431], [4.999122, 5.389486, 46.220557], [3.158686, 2.657702, 30.21688], [3.121515, 2.636029, 38.251006], [3.084344, 2.614356, 46.285132], [-0.009293, -0.005418, 24.227445], [-0.046464, -0.027091, 32.261571], [-0.083635, -0.048764, 40.295697], [2.752707, 2.756582, 24.227445], [2.715536, 2.734909, 32.261571], [2.678365, 2.713236, 40.295697], [2.762, 2.762, 0.0], [-0.027879, -0.016255, 28.244508], [-0.06505, -0.037928, 36.278634], [-0.102221, -0.059601, 44.31276], [2.734121, 2.745745, 28.244508], [2.69695, 2.724072, 36.278634], [2.659779, 2.702399, 44.31276], [2.78247, 5.333893, 26.285277], [2.745299, 5.31222, 34.319403], [2.708128, 5.290547, 42.353529], [-0.063668, 2.595133, 26.298965], [5.423161, 2.57346, 34.333091], [5.38599, 2.551787, 42.367217], [2.722944, 0.179271, 22.169613], [2.685773, 0.157598, 30.203739], [2.648602, 0.135925, 38.237865], [2.611431, 0.114252, 46.271991], [0.007911, 2.896358, 30.190051], [-0.02926, 2.874685, 38.224177], [-0.066431, 2.853012, 46.258303]]}, "structure_after_relaxing_A": {"symbols": ["O", "O", "O", "O", "O", "O", "O", "O", "O", "O", "O", "O", "O", "O", "O", "O", "O", "O", "O", "O", "O", "O", "O", "O", "O", "O", "O", "O", "O", "O", "O", "O", "O", "Hf", "Hf", "Hf", "Hf", "Hf", "Hf", "Hf", "Hf", "Hf", "Hf", "Hf", "Ca", "Ca", "Ca", "Ca", "Ca", "Ca", "Ca", "Ca", "Ca", "Ca", "Ca", "O", "O", "O", "O", "O", "O", "O", "O", "O", "O", "O", "O", "O", "O", "O", "O", "O", "O", "O", "O", "O", "O", "O", "O", "O", "O", "O", "O", "O", "O", "O", "O", "O", "O", "O", "O", "O", "O", "O", "In", "In", "In", "Ga", "Ga", "Ga", "Ga", "Ga", "Ga", "Ga", "Ga", "Ga", "Ga", "La", "La", "La", "La", "La", "La", "La", "La", "La", "La", "La", "La", "La"], "cell": [[5.524, 0.0, 0.0], [0.0, 5.524, 0.0], [-0.120806, -0.070437, 48.329823]], "positions": [[1.093748, 1.551829, 47.940709], [1.069618, 1.689162, 7.64146], [1.07285, 1.692657, 15.704599], [3.831618, 1.072838, 8.51775], [3.841006, 1.083752, 16.600774], [1.510701, 4.259839, 47.955055], [1.692382, 4.451162, 7.64146], [1.692155, 4.453475, 15.719025], [4.454382, 3.834838, 8.51775], [4.44997, 3.847813, 16.587672], [0.533479, 0.194584, 2.026681], [0.550445, 0.196081, 10.099506], [0.570323, 0.227428, 18.152547], [2.235405, 2.943857, 1.989808], [2.211555, 2.958081, 10.099506], [2.20343, 2.951719, 18.167006], [1.072071, 1.674375, 4.475076], [1.069618, 1.689162, 12.557553], [1.070565, 1.712806, 20.672023], [3.809433, 1.045248, 3.576716], [3.831618, 1.072838, 11.681263], [3.845095, 1.08983, 19.767099], [1.671653, 4.431644, 4.467644], [1.692382, 4.451162, 12.557553], [1.754757, 4.514837, 20.52949], [4.466592, 3.819456, 3.583379], [4.454382, 3.834838, 11.681263], [4.444469, 3.867912, 19.695335], [4.963736, 5.326929, 6.059553], [4.973555, 5.327919, 14.139309], [3.308946, 2.562748, 6.048296], [3.312445, 2.565919, 14.139309], [3.277329, 2.658332, 22.211149], [0.010036, -0.003041, 0.078823], [0.0, -0.0, 8.079605], [0.001496, 0.00734, 16.142154], [2.762, 2.762, 8.079605], [2.761354, 2.763659, 16.153857], [-0.018932, 0.003844, 4.058014], [0.0, 0.0, 12.119408], [0.017124, 0.001028, 20.141669], [2.758034, 2.758439, 3.998615], [2.762, 2.762, 12.119408], [2.769004, 2.771004, 20.190692], [2.815407, 5.266332, 1.933945], [2.818303, 5.26834, 10.099506], [2.828644, 5.261445, 18.174589], [5.463802, 2.552896, 1.956279], [5.467697, 2.50634, 10.099506], [5.466312, 2.51865, 18.149195], [2.690259, 0.258051, 6.040226], [2.705697, 0.25566, 14.139309], [0.057107, 3.012272, 6.046863], [0.056303, 3.01766, 14.139309], [0.040344, 2.970019, 22.390898], [1.190219, 1.67862, 23.890083], [1.141313, 1.675404, 31.904724], [1.102491, 1.66042, 39.951104], [3.795944, 1.156216, 24.614588], [3.759972, 1.141754, 32.606779], [3.7218, 1.123267, 40.655461], [3.874721, 1.174469, 0.315279], [1.706659, 4.33726, 23.960422], [1.671099, 4.328064, 31.916362], [1.63817, 4.311343, 39.960964], [4.310608, 3.824766, 24.654952], [4.289759, 3.794414, 32.618418], [4.254214, 3.7744, 40.668423], [4.349549, 3.8801, 0.324108], [0.3928, 0.056058, 26.363526], [0.357608, 0.036986, 34.370837], [0.319052, 0.019378, 42.419725], [2.309178, 2.812729, 26.307964], [2.272385, 2.812116, 34.306261], [2.240875, 2.797847, 42.367994], [1.215283, 1.506467, 28.593132], [1.170887, 1.496573, 36.603259], [1.132984, 1.472513, 44.651516], [3.971822, 1.215659, 27.954068], [3.928521, 1.197562, 35.956137], [3.897432, 1.177059, 44.0246], [1.502447, 4.263576, 28.581979], [1.46538, 4.250583, 36.601131], [1.417085, 4.235493, 44.6596], [4.259999, 3.966475, 27.94808], [4.223014, 3.951572, 35.954008], [4.188633, 3.94315, 44.027113], [5.063113, 5.310927, 22.149568], [5.073911, 5.426505, 30.16463], [5.036293, 5.411159, 38.186431], [5.02704, 5.417443, 46.303592], [3.158694, 2.656398, 30.233854], [3.121515, 2.636029, 38.251006], [3.078513, 2.624541, 46.298161], [-0.016433, -0.010185, 24.25245], [-0.046464, -0.027091, 32.261571], [-0.083551, -0.046068, 40.304364], [2.754041, 2.755995, 24.27787], [2.715536, 2.734909, 32.261571], [2.68063, 2.716635, 40.302455], [2.746969, 2.759884, 0.088661], [-0.0264, -0.02073, 28.263232], [-0.06505, -0.037928, 36.278634], [-0.099485, -0.056743, 44.342221], [2.736239, 2.736985, 28.267802], [2.69695, 2.724072, 36.278634], [2.659526, 2.709481, 44.345362], [2.778297, 5.323174, 26.332859], [2.745299, 5.31222, 34.319403], [2.708273, 5.296386, 42.371737], [-0.059011, 2.589567, 26.323442], [5.423161, 2.57346, 34.333091], [5.388585, 2.556092, 42.387419], [2.712312, 0.226006, 22.361248], [2.688899, 0.153777, 30.215198], [2.648602, 0.135925, 38.237865], [2.617208, 0.120476, 46.289092], [0.005814, 2.893447, 30.19681], [-0.02926, 2.874685, 38.224177], [-0.076246, 2.837474, 46.275118]]}}, "run_times": ["r²SCAN relaxation of a strained layer in the DFT code, 4 runs (20 atoms): 33 to 101 s each on 16 vCPUs (AMD EPYC, Intel Xeon).", "r²SCAN bands and permittivity of a strained layer in the DFT code, 2 runs (20 atoms): 65 to 238 s each on 16 vCPUs (AMD EPYC, Intel Xeon).", "r²SCAN, HSE06, dielectric-dependent hybrid and spin–orbit levels of a strained layer in the DFT code, 2 runs (20 atoms): 189 to 286 s each on 16 vCPUs (AMD EPYC, Intel Xeon).", "r²SCAN relaxation of the superlattice (120 atoms): 270 s on 16 vCPUs (AMD EPYC)."]}